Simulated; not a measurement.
{"title": "A matched pair for the selective deposition of Mo: MoCl₅, with Hacac as the inhibitor, on Si₃N₄ and on SiO₂", "precursor": "MoCl₅ [molybdenum pentachloride]", "inhibitor": "Hacac [acetylacetone (enol)]", "series": ["Selective deposition: MoCl₅ [molybdenum pentachloride], after Hacac [acetylacetone (enol)], on two surfaces. The first is each member in turn, and the second is amorphous SiO₂ with 4.1 OH per nm²", "Selective deposition: MoCl₅ [molybdenum pentachloride], after each inhibitor, on two surfaces. The first is amorphous Si₃N₄ with 4.3 NH₂ and 4.3 NH per nm², and the second is amorphous SiO₂ with 4.1 OH per nm²"], "method": "Plane-wave PAW DFT, on periodic slabs. Learned potentials quenched any glass and proposed the poses and paths, and r²SCAN+rVV10 refined the lowest, so it gives the structures, bond lengths and charges. The other functionals' energies are single points on those structures, with hybrids only where the slab has a gap. A lower pose or path may exist, and only a few sorts of first reaction were searched. On a layer those were up to three sorts at what is left of the surface, and one attack on the inhibitor.", "known_errors": "Such calculations failed our test of whether they predict a measured selectivity. A kinetic rule, which we fixed beforehand, turned their energies into a call of growth on one surface, on the other, or with no selectivity. It was right for 22 of 50 published cases (44%), where always saying “no selectivity” is right for 25. Of the 25 selective cases it got 6 and had 3 backwards, and it called 9 of the other 25 selective. Where all the functionals agreed it was right for 19 of 38. On 24 further cases it got 11, as does that same guess. This tests the slabs, the energies and that rule together, and says nothing of any one energy's accuracy. The simpler comparisons of rates that are given here weren't tested themselves, and neither they nor the methods' agreement should be read as a forecast of whether or where a film grows. Each surface is one small, ideal patch, which is taken to stay as it is. A rate is that of the most reactive site that was found, however scarce, so a face with few such sites can seem as reactive as one with many. Steps, grain boundaries, dirt, later reactions, the precursor's decomposition in the gas and the growth of nuclei are left out, so a ratio of first steps' rates isn't a film's selectivity. This method's transition states missed our check against measurements: r²SCAN+rVV10 put 18 of 19, mostly of small molecules on silicon and metals, lower against the gas than experiments do, and was off by 0.38 eV on average (76% of their mean size, or 3.7 decades in a rate at 250 °C), and rev-vdW-DF2 by 0.30 eV (59%). A second check judged r²SCAN+rVV10's mean errors by pass marks that we fixed beforehand. Its measurements are mostly of small molecules, and its desorptions mostly of weakly bound ones, near 200 K. The 55 free-energy barriers to desorption from metals were 22% off, mostly too high, which passes, but is no better than guessing one value for all (rev-vdW-DF2 was 30% off, mostly too low, and misses). Without Au and Ag r²SCAN+rVV10's error is 32%, which would miss. The 31 on bare oxides and graphite were 18% off, which passes (rev-vdW-DF2 was 29% off, and misses). The 20 prefactors of desorption were 1.5 decades off, mostly too high, which only just passes, but is no better than guessing one value for all. The 16 free-energy barriers to a first reaction on metals were 26% off, mostly too low, which misses (rev-vdW-DF2 was 26% off, mostly too low, and misses). The 14 free-energy barriers to a layer's decomposition on metals were 51% off, mostly too high, which misses, and is no better than guessing one value for all (rev-vdW-DF2 was 50% off, and misses). The worst was four times too high, in a perfect layer that left its fragments no free site, and 3 more layers gave no value. The 10 chances that a precursor reacts at a collision were 4.2 decades off, too high in 8, which misses, and is no better than guessing one value for all (rev-vdW-DF2 was 4.0 decades off, too high in 8, and misses). About half of those references are our estimates from the dose that saturates a face, whereas the calculation is for its best site. The 12 chances that H₂ or CH₄ reacts at a collision with a metal were 1.6 decades off, too high in 12, which passes (rev-vdW-DF2 was 1.0 decades off, too high in 10, and passes). The 43 full layers' densities were 27% off, which misses. On metals the outcome was right for 42 of 43 molecules that react on heating, and 18 of 27 that leave whole, which misses. Another 5 of its slowest cases hadn't ended. No rate was checked for a precursor of Mo, Ru or Hf, on a native oxide, or for any precursor on a layer. The Si₃N₄ slab isn't in its lowest form. The values here count from the slab as it was prepared, unless they say otherwise. The SiO₂ slab isn't in its lowest form. The values here count from the slab as it was prepared, unless they say otherwise.", "definitions": "Energies are electronic ones, in eV, with no zero-point term. A binding energy, a top and a reaction energy count from the surface and the molecule apart, and are negative where they lie lower. A reaction's top is its highest saddle, or what stands in for one, and its products may lie higher still. Its barrier is that top above the whole molecule's bound state, as it's given. No barrier was searched between that state and the gas or a path's start, so the desorption barrier is taken as the binding's size. A reaction's values are those of the site where its path was followed, and its product may lie lower at another. A table of the fastest reaction's rates takes each method's own fastest at each temperature. But on a layer each reaction's way in from the gas was followed too, and gives the top where it's the harder step. A star marks what is bound to the surface, and ·H a molecule or ligand that has taken up a hydrogen.", "rates": {"about": "Rates are by transition-state theory, from each named method's energies on r²SCAN+rVV10's structures, with a value for each temperature. The spread is the range of the methods' logarithms. rev-vdW-DF2 and optB88-vdW are close kin, so their agreement shows little. Gases are ideal, with their translation, rigid rotation, symmetry number and spin. Calculated vibrations are r²SCAN+rVV10's harmonic ones, of the whole molecule and of the surface's light atoms that it engages. A small imaginary one counts as real, and any under 50 cm⁻¹ is raised to that. Estimated vibrations come from a rule of ours, which turns a gas's rigid motions into soft vibrations and is fitted to calculated ones, so their prefactors are only typical ones. On 919 calculated states, most of them outside that fit, it misses the free energy's thermal part by 12% on average (about 13-fold in a rate at 280 °C), and by far more with bulky ligands, so it's shifted to match a like calculated state where there is one. Every site is taken to cover 0.2 nm², to match the calculated one, to ignore its neighbours and to trap each molecule that strikes it while it's empty. Desorption follows from that by detailed balance. “At once” marks a constant over kT/h, about 10¹³ s⁻¹, where this theory fails and no spread is given. A reaction's rate is how fast an unreacted site is converted for good, if that were its only reaction. A product can fall back until its by-product leaves, or until a further step uses it up, which is assumed to take a second. Only the time that a site spends unreacted is counted, so a rate can exceed that step's. The rate includes the wait for a molecule, so it can't exceed the collisions, and methods that all reach that limit may still differ on the barrier. Tunnelling, other conformers and a weakly bound molecule's free gliding are left out, so the spread isn't the whole error. These are single steps on an ideal face, and not rates of growth.", "celsius": [250, 400, 550], "pressures_Pa": {"inhibitor": 100}}, "surfaces": {"Si₃N₄": {"is": "amorphous Si₃N₄ with 4.3 NH₂ and 4.3 NH per nm²", "note": "This is one patch of 1.2 nm² of one glass, whose sites differ from each other and from other patches'. Its top has tetrahedra that share an edge, which may be unusually reactive.", "slab's_band_edges_from_the_vacuum_eV": {"r²SCAN+rVV10": {"highest_filled": -4.53, "lowest_empty": -0.76}, "HSE06-D3(BJ)": {"highest_filled": -5.15, "lowest_empty": -0.75}}}, "SiO₂": {"is": "amorphous SiO₂ with 4.1 OH per nm²", "note": "This is one patch of 1.5 nm² of one glass, whose sites differ from each other and from other patches'. It has strained small rings, and hollows about 5 Å deep.", "slab's_band_edges_from_the_vacuum_eV": {"r²SCAN+rVV10": {"highest_filled": -8.15, "lowest_empty": -1.93}, "HSE06-D3(BJ)": {"highest_filled": -9.09, "lowest_empty": -1.75}}}}, "precursor_on_the_clean_surfaces": {"Si₃N₄": {"cell": "1.16 nm², 105 atoms before the gas, 1×1 k-points and 510 eV", "doubts": ["Some of these results are doubtful; see the notes after them."], "whole_molecule": {"held_by": "1 bond between its Mo and the face's N and 2 hydrogen bonds between its Cl and the face's H", "shortest_distances_Å": {"its Mo to the face's N": 1.88, "its Cl to the face's H": 2.08}, "its_most_stretched_bond": "Mo–Cl, by 10%", "bader_charge_of_the_bound_molecule_e": -0.68, "binding_energy_eV": {"r²SCAN+rVV10": -2.49, "rev-vdW-DF2": -2.27, "optB88-vdW": -2.47, "HSE06-D3(BJ)": -2.83, "spread": "0.56 eV (22%)"}, "vibrations": "calculated", "desorption": {"log10_prefactor_per_second_at_400_C": 18.3, "log10_rate_constant_per_second": {"r²SCAN+rVV10": [-4.3, 0.8, 3.9], "rev-vdW-DF2": [-2.2, 2.4, 5.2], "optB88-vdW": [-4.1, 0.9, 4.1], "HSE06-D3(BJ)": [-7.5, -1.8, 1.9], "spread": [5.3, 4.2, 3.3]}}}, "fastest_reaction_by_r²SCAN+rVV10_at_400_C": {"equation": "N–H* + MoCl₅ → N–MoCl₄* + HCl", "sort": "exchange of its Cl with the face's N–H", "lengths_at_its_top_Å": {"N–H, parting": 3.25, "Mo–Cl, parting": 3.53, "Mo–N, forming": 1.92}, "vibrations": "calculated", "log10_prefactor_per_second_at_400_C": 12.4, "notes_on_the_results": {"doubts": ["At its path's end the HCl has given its proton to another atom, so its desorption energy includes its forming again."]}}, "other_reactions": [{"equation": "MoCl₅ → MoCl₅*, with new covalent bonds", "r²SCAN+rVV10": {"reaction_energy_eV": -1.59}, "notes_on_the_results": {"doubts": ["At 400 °C its product mostly falls back."]}}], "notes_on_the_results": {"doubts": ["One of the face's protons moved to, or well towards, another atom under the bound molecule. The binding includes that, and no barrier to it was searched for."]}}, "SiO₂": {"cell": "1.45 nm², 101 atoms before the gas, 1×1 k-points and 540 eV", "whole_molecule": {"held_by": "1 bond between its Mo and the face's O and 1 hydrogen bond between its Cl and the face's H", "shortest_distances_Å": {"its Mo to the face's O": 2.28, "its Cl to the face's H": 2.11}, "bader_charge_of_the_bound_molecule_e": -0.04, "binding_energy_eV": {"r²SCAN+rVV10": -1.08, "rev-vdW-DF2": -0.9, "optB88-vdW": -1.18, "HSE06-D3(BJ)": -1.15, "spread": "0.28 eV (26%)"}, "vibrations": "calculated", "desorption": {"log10_prefactor_per_second_at_400_C": 17.6, "log10_rate_constant_per_second": {"r²SCAN+rVV10": [8.3, 10.4, 11.7], "rev-vdW-DF2": [11.7, 12.8], "optB88-vdW": [7.4, 9.7, 11.1], "HSE06-D3(BJ)": [7.6, 9.9, 11.3]}}}, "fastest_reaction_by_r²SCAN+rVV10_at_400_C": {"equation": "O–H* + MoCl₅ → O–MoCl₄* + HCl", "doubts": ["Some of these results are doubtful; see the notes after them."], "sort": "exchange of its Cl with the face's O–H", "lengths_at_its_top_Å": {"O–H, parting": 1.83, "H–Cl, forming": 1.31, "Mo–O, forming": 1.96}, "vibrations": "calculated", "log10_prefactor_per_second_at_400_C": 13.3, "notes_on_the_results": {"doubts": ["Another proposed path, which might be lower, came to nothing in DFT."]}}, "other_reactions": [{"equation": "MoCl₅ → MoCl₄* + Cl*", "no_result": "DFT followed it, but its top, its product or its rate was unsound, so its values are left out. As calculated it wasn't clearly faster than those that are given, though it might be."}]}}, "inhibitor_on_the_clean_surfaces": {"Si₃N₄": {"cell": "1.16 nm², 105 atoms before the gas, 1×1 k-points and 540 eV", "whole_molecule": {"held_by": "2 hydrogen bonds between its O and the face's H", "shortest_distances_Å": {"its O to the face's H": 2.11}, "bader_charge_of_the_bound_molecule_e": 0.0, "binding_energy_eV": {"r²SCAN+rVV10": -0.72, "rev-vdW-DF2": -0.67, "optB88-vdW": -0.85, "HSE06-D3(BJ)": -0.76, "ωB97M-V": -0.76, "spread": "0.18 eV (25%)"}, "vibrations": "calculated", "desorption": {"log10_prefactor_per_second_at_400_C": 17.1, "log10_rate_constant_per_second": {"r²SCAN+rVV10": [11.6, 12.8, "at once"], "rev-vdW-DF2": [12.0, "at once", "at once"], "optB88-vdW": [10.3, 11.9, 12.8], "HSE06-D3(BJ)": [11.2, 12.5, "at once"], "ωB97M-V": [11.1, 12.5, "at once"], "spread": [1.7, null, null]}}}, "fastest_reaction_by_r²SCAN+rVV10_at_400_C": {"equation": "NH₂* + Hacac → acac* + NH₃ (one of its paths)", "doubts": ["Its top is the highest structure on the lowest way through all that DFT's search calculated, and may be no true saddle.", "Some of these results are doubtful; see the notes after them."], "sort": "condensation of its O–H with the face's N–H group", "lengths_at_its_top_Å": {"O–H, parting": 1.83, "H–N, forming": 1.02, "Si–O, forming": 1.73}, "barrier_eV": {"r²SCAN+rVV10": 1.0, "rev-vdW-DF2": 1.08, "optB88-vdW": 1.03, "HSE06-D3(BJ)": 1.06, "ωB97M-V": 0.92, "spread": "0.16 eV (16%)"}, "top_eV": {"r²SCAN+rVV10": 0.28, "rev-vdW-DF2": 0.41, "optB88-vdW": 0.19, "HSE06-D3(BJ)": 0.3, "ωB97M-V": 0.15, "spread": "0.26 eV (93%)"}, "vibrations": "calculated", "log10_prefactor_per_second_at_400_C": 11.9, "notes_on_the_results": {"doubts": ["An approximate top stands in for its transition state, so its rate is rough."]}}, "log10_rate_of_the_fastest_reaction_per_site_per_second": {"r²SCAN+rVV10": [-4.3, -3.4, -2.8], "rev-vdW-DF2": [-5.5, -4.3, -3.6], "optB88-vdW": [-3.4, -2.7, -2.2], "HSE06-D3(BJ)": [-4.5, -3.6, -2.9], "ωB97M-V": [-3.1, -2.4, -2.0], "spread": [2.4, 1.9]}, "other_reactions": [{"equation": "Hacac → acac* + H*, by O–H scission, opening one of the face's Si–N bonds", "notes_on_the_results": {"doubts": ["At 400 °C its product mostly falls back."]}}, {"equation": "NH₂* + Hacac → acac* + NH₃ (one of its paths)", "r²SCAN+rVV10": {"top_eV": 0.28, "the_same_with_the_product_settled_to_a_lower_form_which_the_rates_do_not_use_eV": -0.2}}]}, "SiO₂": {"cell": "1.45 nm², 101 atoms before the gas, 1×1 k-points and 540 eV", "whole_molecule": {"held_by": "1 hydrogen bond between its O and the face's H", "shortest_distances_Å": {"its O to the face's H": 1.67}, "bader_charge_of_the_bound_molecule_e": 0.05, "binding_energy_eV": {"r²SCAN+rVV10": -1.15, "rev-vdW-DF2": -1.07, "optB88-vdW": -1.32, "HSE06-D3(BJ)": -1.18, "ωB97M-V": -1.15, "spread": "0.25 eV (22%)"}, "vibrations": "calculated", "desorption": {"log10_prefactor_per_second_at_400_C": 17.9, "log10_rate_constant_per_second": {"r²SCAN+rVV10": [7.9, 10.2, 11.5], "rev-vdW-DF2": [8.7, 10.8, 12.1], "optB88-vdW": [6.3, 8.9, 10.5], "HSE06-D3(BJ)": [7.6, 9.9, 11.4], "ωB97M-V": [7.9, 10.2, 11.6], "spread": [2.4, 1.9]}}}, "fastest_reaction_by_r²SCAN+rVV10_at_400_C": {"equation": "OH* + Hacac → acac* + H₂O", "doubts": ["Some of these results are doubtful; see the notes after them."], "sort": "condensation of its O–H with the face's O–H group", "lengths_at_its_top_Å": {"O–H, parting": 1.37, "Si–O, parting": 1.82, "H–O, forming": 1.07, "Si–O, forming": 1.77}, "barrier_eV": {"r²SCAN+rVV10": 1.35, "rev-vdW-DF2": 1.36, "HSE06-D3(BJ)": 1.45, "ωB97M-V": 1.43}, "top_eV": {"r²SCAN+rVV10": 0.2, "rev-vdW-DF2": 0.3, "optB88-vdW": 0.18, "HSE06-D3(BJ)": 0.27, "ωB97M-V": 0.28, "spread": "0.12 eV (60%)"}, "desorption_barrier_of_the_by_product_eV": {"r²SCAN+rVV10": 0.53, "rev-vdW-DF2": 0.36, "optB88-vdW": 0.45, "HSE06-D3(BJ)": 0.33, "ωB97M-V": 0.49, "spread": "0.20 eV (38%)"}, "vibrations": "calculated", "log10_prefactor_per_second_at_400_C": 11.8, "notes_on_the_results": {"doubts": ["A stretch of its way has no located saddle, and a higher one may lie there."]}}, "log10_rate_of_the_fastest_reaction_per_site_per_second": {"r²SCAN+rVV10": [-3.6, -3.0, -2.6], "rev-vdW-DF2": [-4.6, -3.8], "optB88-vdW": [-3.5, -2.9], "HSE06-D3(BJ)": [-4.2, -3.5, -3.0], "ωB97M-V": [-4.0, -3.6, -3.1]}, "other_reactions": [{"equation": "Hacac → acac* + H*, by O–H scission, opening one of the face's Si–O bonds", "r²SCAN+rVV10": {"top_eV": 0.27}, "notes_on_the_results": {"doubts": ["At 400 °C its product mostly falls back."]}}]}}, "inhibitor_layers": {"Si₃N₄": {"form": "a layer of C₅H₇O₂ from Hacac, held by O–Si bonds, in place of some of the face's NH₂ (Hacac + NH₂* → C₅H₇O₂* + NH₃)", "molecules_in_the_cell": 4, "molecules_per_nm2": 3.4, "height_Å": 4.0, "bonds_to_the_face": {"O–Si": {"for_each_molecule": 1.0, "mean_Å": 1.68}}, "hydrogen_bonds": {"the face's N–H to its O": {"for_each_molecule": 1.0, "mean_Å": 2.02}}, "share_of_the_face_hidden_from_above": 0.93, "widest_opening_from_above_Å": 1.2, "widest_opening_with_one_missing_Å": 3.9, "face's_protons_left_in_the_cell": {"N–H": 7}, "energy_of_adding_the_first_eV": {"r²SCAN+rVV10": -0.43, "rev-vdW-DF2": -0.37, "optB88-vdW": -0.56, "HSE06-D3(BJ)": -0.5, "ωB97M-V": -0.58, "spread": "0.21 eV (49%)"}, "notes_on_the_results": {"doubts": ["By r²SCAN+rVV10 this form wouldn't be taken up in 100 s at 100 Pa and then stay for a second, between 100 and 300 °C, so the layer may not form."]}}, "SiO₂": {"doubts": ["Some of these results are doubtful; see the notes after them."], "molecules_in_the_cell": 1, "molecules_per_nm2": 0.7, "height_Å": 4.3, "bonds_to_the_face": {"O–Si": {"for_each_molecule": 2.0, "mean_Å": 1.82}}, "hydrogen_bonds": {"the face's O–H to its O": {"for_each_molecule": 1.0, "mean_Å": 1.97}}, "share_of_the_face_hidden_from_above": 0.24, "widest_opening_from_above_Å": 8.0, "face's_protons_left_in_the_cell": {"O–H": 7}, "energy_of_adding_the_first_eV": {"r²SCAN+rVV10": -1.19, "rev-vdW-DF2": -1.0, "optB88-vdW": -1.19, "HSE06-D3(BJ)": -1.16, "ωB97M-V": -1.25, "spread": "0.25 eV (21%)"}, "notes_on_the_results": {"doubts": ["By r²SCAN+rVV10 this form wouldn't be taken up in 100 s at 100 Pa and then stay for a second, between 100 and 300 °C, so the layer may not form.", "The layer that we call full hides 24% of the face, not counting the face's own groups, and has an opening 8.0 Å wide. One more molecule can be added, and only our criterion on its energy stops the layer there."]}}}, "precursor_on_a_full_layer": {"Si₃N₄": "It isn't given here, since this layer isn't shown to stay at any of these temperatures, by any of the methods.", "SiO₂": "It wasn't calculated, since this layer isn't shown to stay at any of these temperatures, by any of the methods."}, "precursor_on_a_layer_with_one_molecule_missing": {"Si₃N₄": "It isn't given here, since this layer isn't shown to stay at any of these temperatures, by any of the methods.", "SiO₂": "It wasn't calculated, since this layer isn't shown to stay at any of these temperatures, by any of the methods."}, "comparison": {"about": "These are calculated steps on ideal slabs, and no forecast of whether or where a film grows, even where the methods agree. A rule that we built on such steps called 22 of 50 published cases of selective deposition rightly (44%), where always saying “no selectivity” gets 25. What follows comes from the same states as the rates above. The precursor's uptake is how often an empty site gains it for at least a second. Where the bound molecule stays that long, every collision is assumed to count, less any that a calculated saddle before that state turns back. Otherwise it's the collisions times the chance of its likeliest reaction that leaves its central atom there. It has a range where a product can fall back or carry that atom off, or where the whole molecule, if it ignored its neighbours, would fill most sites but leaves within a second, as the further step that uses that state up takes a second or no time. Where r²SCAN+rVV10 has a by-product leave within that second, its calculated exit is the further step, and gives no range. By our own criterion the inhibitor stays where a lone molecule takes the layer's form within 100 s at 100 Pa, and then can't return to the gas within a second. A form that loses an H to a metal, or an acidic one to a bare metallic nitride's N or a metal's adsorbed O (whose hop to the metal is assumed), stays instead unless it's over 0.2 eV uphill in free energy, with that H adsorbed or gone as H₂ at 0.1 Pa, and always where we lack the H's energy. The layer is then taken to be complete, unless heat removes one of its molecules, or takes one over the top of a scission on a metal (other than a β hydrogen's), within a second, which may only thin it, and the precursor then has no rate. Nor has it where a form that wouldn't last crosses such a top, or loses one of two fragments other than H, sooner than it returns to the gas. Otherwise, where no form stays the surface is taken to be clean, though a few molecules may still break there, and where only another form does, whose layer wasn't calculated, the precursor has no rate. A layer is full by our own cut-off on what a further molecule gains, and a missing molecule's site is as it was before the inhibitor came. Further bonds, cross-links and reactions of a molecule's leftover ligands are left out, and only a few sorts of loss were searched. A form that has given off a by-product is assumed not to return, though on a hydroxylated oxide it might, by taking a neighbouring OH's proton.", "the_inhibitor's_fate": {"Si₃N₄": {"r²SCAN+rVV10": ["reacts too slowly to stay", "reacts too slowly to stay", "reacts too slowly to stay"], "rev-vdW-DF2": ["reacts too slowly to stay", "reacts too slowly to stay", "reacts too slowly to stay"], "optB88-vdW": ["reacts too slowly to stay", "reacts too slowly to stay", "reacts too slowly to stay"], "HSE06-D3(BJ)": ["reacts too slowly to stay", "reacts too slowly to stay", "reacts too slowly to stay"], "ωB97M-V": ["reacts too slowly to stay", "reacts too slowly to stay", "reacts too slowly to stay"]}, "SiO₂": {"r²SCAN+rVV10": ["doesn't stay", "doesn't stay", "doesn't stay"], "rev-vdW-DF2": ["doesn't stay", "doesn't stay", "doesn't stay"], "optB88-vdW": ["doesn't stay", "doesn't stay", "doesn't stay"], "HSE06-D3(BJ)": ["doesn't stay", "doesn't stay", "doesn't stay"], "ωB97M-V": ["reacts too slowly to stay", "doesn't stay", "doesn't stay"]}}, "log10_of_the_precursor's_uptake_on_Si₃N₄_over_that_on_SiO₂": {"without the inhibitor": {"r²SCAN+rVV10": [1.7, 1.7], "rev-vdW-DF2": ["1.5 to 2.5"], "optB88-vdW": [0.0, 0.4, 0.5], "HSE06-D3(BJ)": [0.3, 1.1]}}, "at_400_C": {"the inhibitor": "By r²SCAN+rVV10, on Si₃N₄ the inhibitor reacts too slowly to stay, and on SiO₂ it doesn't stay. On Si₃N₄ the inhibitor would react in about 10^3.4 s, so a longer dose or a slightly lower barrier would leave some of it. On Si₃N₄ the inhibitor's own barrier is rough, as its top is no saddle. On SiO₂ the inhibitor would react in about 10^3.0 s, so a longer dose or a slightly lower barrier would leave some of it.", "without the inhibitor": "By r²SCAN+rVV10, on Si₃N₄ the precursor is taken up by reacting (N–H* + MoCl₅ → N–MoCl₄* + HCl), at about 10^4 s⁻¹. On Si₃N₄ that uptake is an empty site's, but most sites hold the whole molecule, and so react at about 10^2 s⁻¹. On SiO₂ the precursor is taken up by reacting (O–H* + MoCl₅ → O–MoCl₄* + HCl), at about 10^2 s⁻¹. On SiO₂ that reaction may have an easier way than the one that is given, so the rate may be too low. Its calculated uptake is at least tenfold faster on Si₃N₄ by r²SCAN+rVV10, rev-vdW-DF2 and HSE06-D3(BJ), but within tenfold on the two by optB88-vdW. It's over 1 s⁻¹ on both by all 4 methods."}}, "run_times": {"about": "Measured hours of all the calculations that this pair draws on, most of which other records share. A card is a GPU.", "programs": ["dft", "dft", "PET-MAD-S 1.6.0", "simple-dftd3 1.7"], "r²SCAN+rVV10": {"core_hours": 314.4}, "rev-vdW-DF2": {"core_hours": 14.52}, "optB88-vdW": {"core_hours": 14.08}, "HSE06-D3(BJ)": {"core_hours": 2.55, "card_hours": 0.27}, "ωB97M-V": {"core_hours": 2.94, "card_hours": 0.29}, "searches, and other runs": {"core_hours": 297.36, "card_hours": 0.26}}}